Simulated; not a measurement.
{"formula": "Tl2CePuSe4", "space_group": "P2/m", "property": "magnetic ground state among collinear orders", "method": {"name": "r²SCAN+rVV10", "program": "dft", "known_error": "On compounds of Ce, Yb and the actinides in our tests, it told rightly whether a magnet has a net moment or is an antiferromagnet in 29 of 41, and gave moments to 30 of 43 that have no magnetic order."}, "notes": ["The moments are spins alone, and a site's is that within a sphere whose radius is about 0.4 of its atom's shortest bond.", "A label such as Se1 counts that element's sites, in the structure's order.", "r²SCAN leaves the 4f electron of trivalent Ce at the Fermi level, which can make an insulator a metal. A partly filled 4f shell has several states in r²SCAN, and a calculation can end in one that is up to 0.1 eV per atom above the lowest.", "A partly filled 5f shell has several states in r²SCAN, and a calculation can end in one that is up to 0.1 eV per atom above the lowest, with another gap and another ranking of the magnetic orders.", "The moments on plutonium are the spins alone, without the orbital moment, which opposes the spin and is usually as large or larger. The real moments on plutonium, and their order, may be quite different, or they may vanish. With five 5f electrons plutonium's real moment is about 1 μB at most, and with six it is zero, so a larger spin here doesn't mean a larger real moment.", "r²SCAN puts the filled 5f levels of plutonium too high and the empty ones too low, so the real gap may be much wider than r²SCAN's. The ground state leaves out spin–orbit coupling, which may narrow or close its gap.", "The moment on Ce is the spin alone, without the orbital moment, which opposes the spin and is usually larger."], "caution": "Some of these results are doubtful; see the notes after them.", "structure": {"cell": {"a": 7.46, "b": 4.287, "c": 8.004, "beta": 108.01}, "sites": [["Tl", "1a", 0, 0, 0], ["Tl", "1e", 0.5, 0.5, 0], ["Ce", "1f", 0, 0.5, 0.5], ["Pu", "1g", 0.5, 0, 0.5], ["Se", "2m", 0.2408, 0, 0.712], ["Se", "2n", 0.2672, 0.5, 0.2906]], "relaxed_in": "r²SCAN+rVV10", "starting_structure": "a calculated one from the Alexandria database"}, "values": {"magnetic_order": "ferromagnetic", "kind_of_order_is_decided_in_this_method": false, "net_moment_μB_per_formula_unit": 6.0, "magnetisation_T": 0.29, "site_moments_μB": {"Ce": 1.01, "Pu": 4.84, "Se1": -0.04, "Se2": -0.06}, "list_of_orders": null}, "ground_state": {"method": "r²SCAN+rVV10", "program": "dft", "energy_above_hull_meV_per_atom": 0}, "notes_on_the_results": {"notes": ["The magnetic order is undecided, since the states that were compared may fill their orbitals differently. The values are for the one that ends lowest.", "This is the lowest state found from seven collinear starts. With the two compared states relaxed and with the full k-points, the best other state lies 4.9 meV per Ce or Pu atom higher.", "The rougher runs and the final ones disagree by far more than their k-points explain, so they probably reached different fillings of the orbitals. So the differences from parallel spins in rougher runs aren't couplings of the spins, and the order is in doubt.", "A further run with spin–orbit coupling isn't counted, since we couldn't show that it has the same state of the electrons.", "The electrons can settle in several states here, whose bands differ. The runs for the bands were checked against the state that gives the energy, by their energy and their gap on its k-mesh. None of the fresh runs for the bands found that state again. So the last ones each first repeated the run that gives the energy, in the DFT code, and began from its saved density, by checkpoint.read. Their times include that repeat, but their listed inputs have neither it nor that setting.", "A further start on the same structure and k-points, with the DFT code's light search for a lower state, ended 0.97 meV per atom higher, in another magnetic order. That search tries few states, and is no full test of this one's stability, so there may be a lower one, with other bands."]}}